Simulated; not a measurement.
{"formula": "LaCoSn2", "space_group": "Pnma", "property": "Bader charges", "method": {"name": "r²SCAN, with Bader's analysis of the density", "program": "our DFT code", "known_error": "In our tests on over 100 crystals, our DFT code's and VASP's mean charges of an element differed by 0.01 e in the median, and by about 0.3 e at most, in perchlorates, where our DFT code's match a calculation with all the electrons."}, "notes": ["Sites are numbered by element in the order of the structure's list, and are given only where an element's atoms differ by 0.05 e or more.", "A Bader charge is not an oxidation state: in a salt it's usually smaller, and in an alloy it also counts how the atoms share the space.", "Our own script averages the atoms' charges, and gives any maximum of the density on a bond between two like atoms of a non-metal or metalloid to those atoms.", "Electrons between the atoms, as in an electride, count as an atom's unless the density has a maximum there.", "The values leave out spin–orbit coupling.", "The remaining notes are on the crystal's structure and ground state.", "r²SCAN puts the magnetic metals Cr, Fe and Co too low in energy beside many of their compounds, so one that has been made can seem unstable, most of all where that element is among its competing phases."], "caution": "The crystal's structure or ground state is in some doubt; see the notes after the results.", "structure": {"cell": {"a": 7.558, "b": 4.47, "c": 11.537}, "sites": [["La", "4c", 0.1871, 0.25, 0.1385], ["Co", "4c", 0.4999, 0.25, 0.8554], ["Sn", "4c", 0.1448, 0.25, 0.8424], ["Sn", "4c", 0.1351, 0.25, 0.4381]], "relaxed_in": "r²SCAN", "starting_structure": "a calculated one from the Alexandria database"}, "values": {"mean_charges_e": {"La": 1.49, "Co": -0.4, "Sn": -0.55}, "charges_of_unlike_sites_e": {"Sn1": -0.75, "Sn2": -0.34}, "mean_basin_volumes_Å3": {"La": 23.9, "Co": 16.8, "Sn": 28.4}}, "ground_state": {"method": "r²SCAN", "program": "our DFT code", "energy_above_hull_meV_per_atom": 59, "magnetic_order": "antiferromagnetic"}, "notes_on_the_results": {"notes": ["The remaining notes are on the crystal's structure and ground state.", "Another structure of this formula, one built by analogy with a form of LaNiSn₂, in space group Cmcm, lies 34 meV per atom below the crystal.", "Only some starts reach its moments, and DFT often gives such a metal moments that the real one lacks, so this one's may not be real.", "In its magnetic order, a distortion shifts atoms by up to 0.02 Å, which is averaged out in the structure that is given."]}, "run_times": {"this_property": ["Our DFT code, r²SCAN single point with Bader charges (32 atoms, 120 k-points, spin-polarised): 5.3 min on 16 vCPUs (Intel Xeon)."]}}